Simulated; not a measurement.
{"formula": "Ba(PF6)F", "space_group": "P-1", "property": "doping limits", "method": {"name": "r²SCAN supercells of the charged native defects, at one k-point, corrected for their size, and set against HSE06's band edges", "program": "VASP 6.6.1, with our DFT code for the band edges and the permittivity, and pydefect 0.10.1 for the correction", "known_error": "Where two crystals' limits differed by 0.75 eV or more, the one with the lower value had reached the higher measured carrier density in 26 of 26 p-type pairs, mostly against three oxides, and 36 of 47 n-type ones, and in wide gaps the limits can be too hopeful by 0.7 eV or more."}, "notes": ["A limit is the Fermi level at which the first of these native defects costs nothing, and says nothing of whether a dopant dissolves or is shallow. The growth may be as rich in F as the element is at 0 K, and isn't limited by the hot gas.", "Aligned by the mean electrostatic potential, HSE06's valence-band top lies 1.01 eV below r²SCAN's, and its conduction-band bottom 0.45 eV above r²SCAN's, whose gap is 7.22 eV with the supercell's settings. HSE06 can make a gap this wide too narrow, and both limits too hopeful. In our tests the limits were up to 0.7 eV too hopeful in main-group oxides and nitrides, and the gaps fell shortest in salts, while those of titanates and a tantalate were about right. The chemical potentials are bounded by the crystal's competing phases, calculated in our DFT code with r²SCAN at 0 K. Any lower form of its own formula is ignored.", "The remaining notes are on the crystal's structure and ground state.", "The gap of a halide in r²SCAN is typically 25 to 35% too narrow, by our tests."], "values": {"host_band_gap_eV": 8.68, "p_type_limit_above_valence_band_eV": null, "n_type_limit_below_conduction_band_eV": null, "growth_for_these_limits": "the best for each doping", "are_only_lower_bounds": true}, "structure": {"cell": {"a": 4.705, "b": 7.306, "c": 7.516, "alpha": 106.23, "beta": 102.12, "gamma": 90.3}, "sites": [["Ba", "2i", 0.1691, 0.3317, 0.2772], ["P", "2i", 0.3576, 0.1907, 0.7951], ["F", "2i", 0.1096, 0.0691, 0.8459], ["F", "2i", 0.1492, 0.1808, 0.5941], ["F", "2i", 0.2149, 0.386, 0.8942], ["F", "2i", 0.2837, 0.5905, 0.5946], ["F", "2i", 0.3951, 0.6865, 0.2478], ["F", "2i", 0.4367, 0.7954, 0.9973], ["F", "2i", 0.5048, 0.0045, 0.2964]], "relaxed_in": "r²SCAN", "starting_structure": "a guess, made by putting other elements into another crystal's structure, and relaxing or resizing it with learned potentials"}, "ground_state": {"method": "r²SCAN", "program": "our DFT code", "energy_above_hull_meV_per_atom": 0, "magnetic_order": "none"}, "notes_on_the_results": {"notes": ["The limits are from vacancies of Ba, P and F; the vacancy of a whole PF₆ ion; interstitial Ba, P and F; the antisites F on Ba, F on P, Ba on F and P on F. Of the sites of F, only three were calculated. Net charges are in brackets, with any spin. With its electrons paired, each is taken at its usual charges, or, if it has none, at growing charges of both signs, up to one that is too great for it, and beyond 4 only as far as its ions' full charges lead. Unpaired electrons are tried where one of those states has a level for them. A listed state needn't be the defect's stable one anywhere in the gap, and at a high charge may include carriers that the host traps beside it. No molecular ion was calculated as an interstitial. The supercell has 90 atoms, and its images lie 10.7 Å apart. There, at one mean-value k-point, away from Γ, VASP relaxed 97 defect structures with PBEsol, and then, with r²SCAN, each defect's best at each charge that it held. A relaxation stops, often at its first step in the second functional, once it is predicted to gain under 4 meV more in the first or 8 meV in the second, and that gain is counted. One that runs out of steps may have up to 50 meV left. The size correction (after Kumagai and Oba) uses a static permittivity of 6.5 to 7.9 by axis.", "p-type limit: not settled, since a calculation gave no energy for interstitial P (5+), which might pin first. The structures that did settle put it at 0.28 eV or more, counted from the valence-band top into the gap. With the Fermi level at that value, the F vacancy (+) costs nothing. This is with chemical potentials, counted from the elements at 0 K, of −13.17 eV for Ba, −16.95 eV for P and 0.00 eV for F, in equilibrium with F₂ and solid Ba(PF₆)₂ (structure by analogy).", "In that growth, with the Fermi level at the valence-band top, the formation energies, in the order in which the donors would pin it, are −0.28 eV for the F vacancy (+), −0.23 eV for interstitial F (+), 0.73 eV for the PF₆ vacancy (+), 3.22 eV for Ba on F (3+), 3.07 eV for interstitial Ba (2+), 11.74 eV for P on F (4+), 7.97 eV for Ba on F (2+, spin 1/2), 13.99 eV for P on F (3+, spin 1/2), 15.26 eV for P on F (2+), 8.29 eV for interstitial Ba (+, spin 1/2), 11.28 eV for Ba on F (+) and 19.53 eV for P on F (+, spin 1/2). For a lower form of P on F (4+) there is only a rough estimate from PBEsol, by which it would pin the Fermi level later. Around the F vacancy (+), its 3 nearest Ba (at first 2.52 to 2.55 Å away) move about 0.2 Å outwards, and its 8 nearest F (at first 2.85 to 3.05 Å away) move by 0.1 to 0.3 Å inwards.", "n-type limit: not settled, since a calculation gave no energy for the F vacancy (−), which might pin first. The structures that did settle put it at 2.54 eV or more, counted from the conduction-band bottom into the gap. With the Fermi level at that value, the Ba vacancy (2−) costs nothing. This is with chemical potentials, counted from the elements at 0 K, of −5.52 eV for Ba, 0.00 eV for P and −3.51 eV for F, in equilibrium with elemental P and solid BaF₂ from the Materials Project.", "In that growth, with the Fermi level at the conduction-band bottom, the formation energies, in the order in which the acceptors would pin it, are −5.08 eV for the Ba vacancy (2−), −2.14 eV for interstitial F (−), −4.64 eV for P on F (4−), −3.44 eV for P on F (3−, spin 1/2), −1.93 eV for P on F (2−), −2.53 eV for Ba on F (3−), −1.16 eV for F on Ba (2−, spin 1/2), 0.33 eV for Ba on F (2−, spin 1/2), 0.37 eV for P on F (−, spin 1/2), 1.39 eV for the Ba vacancy (−, spin 1/2), 4.70 eV for F on P (3−, spin 1/2), 4.69 eV for F on Ba (−), 9.84 eV for F on P (2−, spin 1) and 16.03 eV for F on P (−, spin 3/2). For the P vacancy (5−), F on Ba (3−), Ba on F (−), a lower form of Ba on F (3−) and a lower form of P on F (4−) there is only a rough estimate from PBEsol, by which each would pin the Fermi level later. Around the Ba vacancy (2−), its 9 nearest F (at first 2.52 to 3.06 Å away) move by up to 0.3 Å outwards.", "F on Ba (+), F on Ba (3+), F on P (2+), F on P (4+), P on F (6+), F on P (4−) and F on P (6−) are left out, since each gave no energy, so a limit may in truth lie deeper in the gap. One of the runs for each of P on F (4+), F on Ba (3−) and F on P (2−, spin 1) gave no usable energy, so a cheaper form may have been missed."]}, "run_times": {"this_property": ["Our DFT code, r²SCAN single point (18 atoms, 45 k-points): 16 s on 4 vCPUs (Intel Xeon).", "Our DFT code, HSE06 single point (18 atoms, 24 k-points): 69 s on 16 vCPUs (Intel Xeon).", "Our DFT code, r²SCAN single point with band energies (18 atoms, 96 k-points, bands at 4 k-points): 17 s on 16 vCPUs (Intel Xeon).", "Our DFT code, r²SCAN DFPT Γ-point phonons, permittivity and Born charges with their ground state (18 atoms, 45 k-points, further k-points of its own for the field's response): 32 s on 16 vCPUs (AMD EPYC).", "pydefect, finite-size charge corrections, 101 runs: 2 to 4 s each on 4 vCPUs, summing to 4.2 min.", "Our DFT code, r²SCAN DFPT permittivity and Born charges with their ground state (18 atoms, 45 k-points, further k-points of its own for the field's response): 12 s on 16 vCPUs (AMD EPYC).", "Our DFT code, RPA@r²SCAN dielectric matrix at one q-point with its ground state (18 atoms, 2 k-points, 1,009 empty bands, 150 eV screening cutoff): 23 s on 16 vCPUs (Intel Xeon).", "Our DFT code, DD-RSH-CAM single point (18 atoms, 24 k-points): 77 s on 16 vCPUs (Intel Xeon).", "Its runs, timed or not, include those on the perfect crystal, and any on an element, but not those behind its hull of competing phases."]}}